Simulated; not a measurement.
{"formula": "Cs2BaCu3F12", "space_group": "C2/m", "property": "orbital make-up of the electronic states", "method": {"name": "r²SCAN, with Löwdin's projections of the states", "program": "our DFT code", "known_error": "In our tests on 61 crystals, our DFT code and VASP agreed within 0.05 eV on a centre and 1 point on a share nine times in ten, but another choice of orbitals often changes a share by 10 to 60% of itself, and typically moves a centre by 0.1 eV, or by 0.3 for an early metal's d and 0.7 for a metal's p."}, "notes": ["Our DFT code projects the states on free atoms' orbitals, made orthogonal by Löwdin's method, and our own script averages over energy, so counts and shares are approximate.", "A shell's centre is the mean energy of the middle 80% of its filled states, over all its element's atoms, and its marks are the means around their 10% and 90% points. Its count includes its share of the bonds, so a formally empty shell has one too.", "What a shell has below the lowest energy that is counted, as in the 2s bands of N, O and F, is left out, so its count can be short.", "Energies are from the Fermi level, and states are counted down to −12 eV, or −17 for Cs 5p and Ba 5p. A shell may have gaps between its marks, so its centre is a mean and needn't be a level. Weight in a distant band can pull a mark far out, and the centre too.", "Densities of states are of both spins, and are converged to about 5%, except beside narrow peaks and in dips. Those at the Fermi level are averaged over about 0.1 eV, so beside a steep edge they take in its tail.", "The empty d shell of Cs isn't projected on, though those of Ca, Sr and Ba are. So the other atoms' figures take in part of that weight, and can read up to about a fifth higher than they would beside one of those three.", "The rest of the states lies in shells that aren't named, such as most elements' outer s, or in no orbital, as between the atoms. Most metals' empty p shells aren't projected on, so their neighbours' counts and shares take in part of that weight.", "The empty d shell of Ba is projected on for the shares, and not for the counts.", "The d shell of Ba is wide enough to take in part of the neighbours' states, so its weight at the Fermi level can be too high.", "These states are calculated without spin–orbit coupling, which would split Ba 5p and Cs 5p.", "The remaining notes are on the crystal's structure and ground state.", "Without a U, r²SCAN can turn an insulating oxide or halide with moments into a metal.", "r²SCAN can give a metal moments that are too large, or that the real one lacks, and can choose the wrong order."], "caution": "The crystal's structure or ground state is in some doubt; see the notes after the results.", "structure": {"cell": {"a": 12.573, "b": 7.539, "c": 7.476, "beta": 125.39}, "sites": [["Cs", "4i", 0.4035, 0, 0.6331], ["Ba", "2a", 0, 0, 0], ["Cu", "2c", 0, 0, 0.5], ["Cu", "4e", 0.25, 0.25, 0], ["F", "4i", 0.1192, 0, 0.4277], ["F", "4i", 0.2664, 0, 0.1019], ["F", "8j", 0.0945, 0.1844, 0.717], ["F", "8j", 0.1422, 0.2886, 0.0908]], "relaxed_in": "r²SCAN", "starting_structure": "a calculated one from the Alexandria database"}, "values": {"filled_shells": {"Cs 5p": {"electrons_per_atom": 6.0, "centre_eV": -6.21, "lower_mark_eV": -6.7, "upper_mark_eV": -4.8}, "Ba 5p": {"electrons_per_atom": 5.9, "centre_eV": -10.43, "lower_mark_eV": -10.5, "upper_mark_eV": -9.1}, "Cu 3d": {"electrons_per_atom": 8.8, "centre_eV": -3.79, "lower_mark_eV": -6.2, "upper_mark_eV": -1.7}, "F 2p": {"electrons_per_atom": 5.7, "centre_eV": -3.5, "lower_mark_eV": -5.9, "upper_mark_eV": -2.0}}, "states_at_the_fermi_level_per_eV_per_atom": 0.2, "mean_states_per_eV_per_atom_in_ranges_from_the_fermi_level": {"−1.5 to 0 eV": 0.11, "−0.3 to 0 eV": 0.1, "0 to 0.3 eV": 0.22, "0 to 1.5 eV": 0.18}, "shares_at_the_fermi_level_percent": {"Cu 3d": 64, "F 2p": 34, "the rest": 3}, "states_at_the_fermi_level_per_eV_per_atom_of_its_element": {"Ba 5d": 0.001, "Cu 3d": 0.77, "F 2p": 0.1}}, "ground_state": {"method": "r²SCAN", "program": "our DFT code", "energy_above_hull_meV_per_atom": 6, "magnetic_order": "antiferromagnetic", "kind_of_order_is_decided_in_this_method": false}, "notes_on_the_results": {"notes": ["Within 1.5 eV of the Fermi level the density of states, per eV and atom and averaged over about 0.1 eV, is highest (0.33) at +0.70 eV. It stays above half of that from +0.63 to +0.83 eV. Unaveraged, it is under 0.002, as in a gap or a very light band, from about −0.88 to −0.48 eV.", "The remaining notes are on the crystal's structure and ground state.", "The crystal's relaxation began in space group R-3m with 18 atoms in the primitive cell, and didn't keep that symmetry.", "The magnetic order is undecided, since the lowest states are too close to rank with confidence.", "A non-collinear magnetic order, of which none was calculated, is likely to be lower.", "The ground state's Fermi level lies about 0.5 eV above a gap of about 0.4 eV, with 2 electrons between them for every 36 atoms."]}, "run_times": {"this_property": ["Our DFT code, r²SCAN single point with density of states, 2 runs (36 atoms, 108 k-points, 600-point k-mesh for the density of states, spin-polarised): 8.1 to 8.3 min each on 16 vCPUs (Intel Xeon).", "Of these, the runs added for the analysis of the shells (methods run: r²SCAN) used 2.2 vCPU-hours.", "Of these, the runs added for the analysis of the Fermi level (methods run: r²SCAN) used 2.2 vCPU-hours.", "A calculation may also rest on runs that weren't added for it."]}}